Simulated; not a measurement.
{"formula": "KMnF4·H2O", "space_group": "C2/c", "property": "magnetocrystalline anisotropy and orbital moments", "method": {"name": "r²SCAN with spin–orbit coupling, in the projected form, by second variation, without the spins' canting", "program": "dft", "known_error": "Our tests hardly cover such a crystal, and so don't give its error. r²SCAN has no unique form for spins that can tilt. On 60 random magnets with small cells, in the DFT code but with older PAW data and coarser k-meshes, the spin–orbit part in its multicollinear form, which we trust less, differed from the projected form's by a median of 21%, and had the other sign for 6."}, "notes": ["In the calculated order, spins are opposed in all of the Mn1–Mn2 pairs at 3.78 Å. An element's sites are numbered as they come in the structure. The real crystal's pattern can be another.", "None of the insulators with first-row d³ or high-spin d⁵ ions that we set against measurement had a measured anisotropy over 0.3 meV per magnetic atom. Where the calculated one was larger, PBE and r²SCAN have differed by as much as a factor of two or three.", "The anisotropy is for 0 K, and includes the dipolar energy. We haven't tested the orbital moments against measurements.", "The remaining notes are on the crystal's structure and ground state.", "In our tests on five chlorides and bromides, the gap in r²SCAN with a U was up to 1.5 eV too narrow. We have tested no fluoride, whose gap may be several eV too narrow.", "r²SCAN+U can choose the wrong magnetic order, or give one to a crystal that really has none."], "caution": "Some of these results are doubtful; see the notes after them.", "values": {"anisotropy_constant_MJ_per_m3": 0.48, "anisotropy_energy_meV_per_magnetic_atom": 0.32, "easy_axis": "[102]", "hard_axis": "b", "direction_is_clear_of_the_known_error": null, "orbital_moments_μB": {"spins along [102]": {"Mn1": -0.017, "Mn2": -0.024}, "spins along [3 0 −2]": {"Mn1": -0.018, "Mn2": -0.003}}}, "structure": {"cell": {"a": 13.706, "b": 6.181, "c": 10.332, "beta": 103.42}, "sites": [["K", "8f", 0.0784, 0.2392, 0.4432], ["Mn", "4c", 0.25, 0.25, 0], ["Mn", "4e", 0, 0.7468, 0.25], ["O", "8f", 0.2389, 0.3165, 0.1976], ["H", "8f", 0.1804, 0.4052, 0.2003], ["H", "8f", 0.2035, 0.1059, 0.7496], ["F", "8f", 0.069, 0.4689, 0.6826], ["F", "8f", 0.073, 0.0394, 0.6886], ["F", "8f", 0.1013, 0.2416, 0.9404], ["F", "8f", 0.2476, 0.4642, 0.4643]], "relaxed_in": "r²SCAN+U (U = 1.7 eV on Mn)", "starting_structure": "a measured one from the Crystallography Open Database"}, "ground_state": {"method": "r²SCAN+U", "program": "dft", "energy_above_hull_meV_per_atom": 3, "magnetic_order": "ferrimagnetic", "kind_of_order_is_decided_in_this_method": false}, "notes_on_the_results": {"notes": ["These values may be far off, even in sign, since it is an insulator whose Mn has 4 of one spin's d orbitals, and none of the other's, over 80% full.", "Spin–orbit coupling is added to the collinear state by second variation. In r²SCAN the spin moments within atomic spheres are Mn1 3.19, Mn2 −3.24 μB. This calculation leaves out the U, so its moments and gap differ from the ground state's. Without spin–orbit coupling, and on a rough k-mesh, the gap is about 1.5 eV.", "The easiest direction comes out as [102]. Spins along [3 0 −2] cost 0.319 meV per magnetic atom more, and along b, the hardest, 0.668. The barrier between the first two is K = 0.48 MJ/m³. In our tests on insulators semilocal functionals have missed by as much as this K, so which direction is easiest is in some doubt.", "In meV per magnetic atom, the energy along [3 0 −2] less that along [102] is made of +0.335 from spin–orbit coupling in second variation and −0.016 from the dipolar fields between the atoms (without a sample's shape). Half the change in each element's spin–orbit energy is K +0.000, Mn +0.359, O +0.000, H +0.000, F −0.022. That splits what two elements cause together equally between them, and would add up to the first part if second order were exact.", "Orbital moments are means over a site's atoms, projected on orthogonalised (Löwdin) atomic orbitals, in second variation, and positive where parallel to the atom's spin.", "The dipolar part is summed over the spin density of the run without spin–orbit coupling. It leaves out each atom's field on itself, taking an atom to be all the points that lie nearest to it. With touching spheres as the atoms, it would be −0.006 meV per magnetic atom, in place of −0.016.", "In its projected form, r²SCAN sees the spin density only along the direction that is being tested, so a tilt of the spins away from that direction has no exchange field. Symmetry lets the spins cant when they lie along some of these directions. The projected form leaves out the energy of that canting, which can exceed the whole anisotropy, and reverse its sign. Second variation in the multicollinear form, which includes canting but can also give an ion a false anisotropy, above all one of spin ½, would make the whole energy along [3 0 −2] less that along [102] +0.344 meV per magnetic atom, in place of +0.319.", "The finest k-mesh has 240 points, with a smearing of 0.05 eV. The directions are compared by their free energies at that smearing. The PAW data and the cutoff, of 627 eV, are the defaults of the DFT code."]}, "run_times": {"this_property": ["r²SCAN single point (36 atoms, 30 k-points, spin-polarised): 18 s on 8 vCPUs (Intel Xeon).", "NumPy and SciPy, dipolar sum over the spin density: 27 s on 8 vCPUs (Intel Xeon).", "r²SCAN single point with force-theorem magnetic anisotropy, continued from the converged state, 3 runs (36 atoms, 30 k-points, spin-polarised): from 51 s to 3.8 min (240-point k-mesh for the non-self-consistent bands) on 8 vCPUs (Intel Xeon), summing to 7.4 min.", "Together these used 65 vCPU-minutes."]}}